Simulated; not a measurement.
{"formula": "Sn3(P2O7)2", "space_group": "P2_1/c", "property": "spin–orbit splittings at the band edges", "method": {"name": "r²SCAN with spin–orbit coupling", "program": "dft", "known_error": "In our tests on 11 semiconductors with no atom heavier than tellurium, r²SCAN's split-off energies were typically 5% under the measured ones (in Carrier and Wei, arXiv:cond-mat/0403409), while its gaps are usually too narrow, and its spin splittings have had only one test against measurement (Sakano et al., arXiv:1205.3005)."}, "notes": ["The bands, and so the gap, were made self-consistent with spin–orbit coupling, with no atom moved.", "The crystal has an inversion, which with time reversal keeps every level twofold, so no band's spins are split.", "Coordinates of k are in the reciprocal axes of the conventional cell.", "The remaining notes are on the crystal's structure and ground state.", "The gap in r²SCAN is typically 20 to 30% too narrow, by our tests."], "caution": "The crystal's structure or ground state is in some doubt; see the notes after the results.", "structure": {"cell": {"a": 9.184, "b": 8.866, "c": 7.805, "beta": 106.97}, "sites": [["Sn", "2a", 0, 0, 0], ["Sn", "4e", 0.3034, 0.0704, 0.7062], ["P", "4e", 0.1385, 0.6836, 0.8716], ["P", "4e", 0.3341, 0.4701, 0.7855], ["O", "4e", -0.0038, 0.1385, 0.7895], ["O", "4e", 0.1369, 0.6469, 0.4034], ["O", "4e", 0.1489, 0.5944, 1.039], ["O", "4e", 0.1939, 0.0989, 0.1462], ["O", "4e", 0.289, 0.6445, 0.8127], ["O", "4e", 0.3619, 0.1116, 0.4621], ["O", "4e", 0.5318, -0.0291, 0.7878]], "relaxed_in": "r²SCAN", "starting_structure": "a calculated one from the Materials Project"}, "values": {"r²SCAN_gap_without_the_coupling_eV": 4.06, "r²SCAN_gap_with_the_coupling_eV": 4.05, "valence_top_at": "near k = (0.54, 0, −0.21)", "conduction_bottom_at": "zone-boundary point k = (0.5, 0.5, −0.5)", "valence_spin_splitting_meV": 0, "valence_spin_splitting_coefficient_α_eV_Å": 0, "conduction_spin_splitting_meV": 0, "conduction_spin_splitting_coefficient_α_eV_Å": 0}, "ground_state": {"method": "r²SCAN", "program": "dft", "energy_above_hull_meV_per_atom": 34, "magnetic_order": "none"}, "notes_on_the_results": {"notes": ["Without the coupling, neither edge is a threefold level that lies clear of the other bands, so no split-off energy is given.", "The remaining notes are on the crystal's structure and ground state.", "The crystal's relaxation moved far from the starting structure."]}, "run_times": {"this_property": ["r²SCAN+SOC single point with band energies (42 atoms, 16 k-points, with a search for the band edges over many further k-points): 46 s on 16 vCPUs (Intel Xeon)."]}}